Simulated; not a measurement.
{"formula": "MgAl6O10", "space_group": "Cm", "property": "Bader charges", "method": {"name": "r²SCAN, with Bader's analysis of the density", "program": "our DFT code", "known_error": "In our tests on over 100 crystals, our DFT code's and VASP's mean charges of an element differed by 0.01 e in the median, and by about 0.3 e at most, in perchlorates, where our DFT code's match a calculation with all the electrons."}, "notes": ["Sites are numbered by element in the order of the structure's list, and are given only where an element's atoms differ by 0.05 e or more.", "A Bader charge is not an oxidation state: in a salt it's usually smaller, and in an alloy it also counts how the atoms share the space.", "Our own script averages the atoms' charges, and gives any maximum of the density on a bond between two like atoms of a non-metal or metalloid to those atoms.", "The remaining notes are on the crystal's structure and ground state.", "The gap in r²SCAN is typically 20 to 30% too narrow, by our tests."], "caution": "The crystal's structure or ground state is in some doubt; see the notes after the results.", "structure": {"cell": {"a": 9.711, "b": 5.671, "c": 23.301, "beta": 98.27}, "sites": [["Mg", "2a", 0.0003, 0, 0.0002], ["Mg", "2a", 0.0597, 0, 0.1562], ["Mg", "2a", 0.203, 0, 0.6025], ["Mg", "2a", 0.4093, 0, 0.2078], ["Al", "2a", 0.1501, 0, 0.3896], ["Al", "2a", 0.2662, 0, 0.7605], ["Al", "2a", 0.3224, 0, 0.9799], ["Al", "2a", 0.4691, 0, 0.3631], ["Al", "2a", 0.5254, 0, 0.5814], ["Al", "2a", 0.5301, 0, 0.0809], ["Al", "2a", 0.6046, 0, 0.8087], ["Al", "2a", 0.6632, 0, 0.9556], ["Al", "2a", 0.7327, 0, 0.6826], ["Al", "2a", 0.7343, 0, 0.1817], ["Al", "2a", 0.8079, 0, 0.4099], ["Al", "2a", 0.8667, 0, 0.5574], ["Al", "2a", 0.9365, 0, 0.284], ["Al", "2a", 0.947, 0, 0.788], ["Al", "4b", 0.0868, 0.2491, 0.4841], ["Al", "4b", 0.1871, 0.2521, 0.2838], ["Al", "4b", 0.2828, 0.2477, 0.081], ["Al", "4b", 0.3831, 0.2507, 0.8822], ["Al", "4b", 0.4854, 0.2465, 0.6825], ["O", "2a", 0.0765, 0, 0.7309], ["O", "2a", 0.0914, 0, 0.2434], ["O", "2a", 0.1719, 0, 0.521], ["O", "2a", 0.1966, 0, 0.0357], ["O", "2a", 0.2807, 0, 0.3329], ["O", "2a", 0.2951, 0, 0.8356], ["O", "2a", 0.3792, 0, 0.1255], ["O", "2a", 0.4004, 0, 0.637], ["O", "2a", 0.4758, 0, 0.9313], ["O", "2a", 0.4988, 0, 0.4381], ["O", "2a", 0.583, 0, 0.7291], ["O", "2a", 0.6053, 0, 0.2374], ["O", "2a", 0.6795, 0, 0.5332], ["O", "2a", 0.6831, 0, 0.036], ["O", "2a", 0.7862, 0, 0.3298], ["O", "2a", 0.789, 0, 0.8292], ["O", "2a", 0.8642, 0, 0.1298], ["O", "2a", 0.8873, 0, 0.6384], ["O", "2a", 0.9682, 0, 0.9191], ["O", "2a", 0.9924, 0, 0.4308], ["O", "4b", 0.0169, 0.2523, 0.8275], ["O", "4b", 0.0402, 0.2364, 0.331], ["O", "4b", 0.1274, 0.278, 0.6377], ["O", "4b", 0.1418, 0.2795, 0.1301], ["O", "4b", 0.2202, 0.2525, 0.429], ["O", "4b", 0.2494, 0.2484, 0.9354], ["O", "4b", 0.3284, 0.2783, 0.2374], ["O", "4b", 0.3387, 0.2663, 0.7291], ["O", "4b", 0.4257, 0.2239, 0.0362], ["O", "4b", 0.4527, 0.2489, 0.5371]], "relaxed_in": "r²SCAN", "starting_structure": "a calculated one from the Alexandria database"}, "values": {"mean_charges_e": {"Mg": 1.75, "Al": 2.58, "O": -1.72}, "charges_of_unlike_sites_e": {"O1": -1.74, "O2": -1.73, "O3": -1.69, "O4": -1.73, "O5": -1.74, "O6": -1.69, "O7": -1.73, "O8": -1.73, "O9": -1.74, "O10": -1.7, "O11": -1.74, "O12": -1.73, "O13": -1.74, "O14": -1.74, "O15": -1.74, "O16": -1.74, "O17": -1.73, "O18": -1.74, "O19": -1.69, "O20": -1.74, "O21": -1.7, "O22": -1.73, "O23": -1.72, "O24": -1.73, "O25": -1.7, "O26": -1.71, "O27": -1.73, "O28": -1.73, "O29": -1.73, "O30": -1.71}, "mean_basin_volumes_Å3": {"Mg": 4.9, "Al": 3.3, "O": 13.4}}, "ground_state": {"method": "r²SCAN", "program": "our DFT code", "energy_above_hull_meV_per_atom": 60, "magnetic_order": "none"}, "notes_on_the_results": {"notes": ["The remaining notes are on the crystal's structure and ground state.", "Another structure of this formula, one from the Materials Project in space group Cm too but with its atoms arranged differently, lies 22 meV per atom below the crystal."]}, "run_times": {"this_property": ["Our DFT code, r²SCAN single point with Bader charges (68 atoms, 64 k-points): 50 s on 16 vCPUs (AMD EPYC)."]}}